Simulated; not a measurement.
{"formula": "BaCaPdAu", "space_group": "R3m", "property": "Bader charges", "method": {"name": "r²SCAN, with Bader's analysis of the density", "program": "our DFT code", "known_error": "In our tests on over 100 crystals, our DFT code's and VASP's mean charges of an element differed by 0.01 e in the median, and by about 0.3 e at most, in perchlorates, where our DFT code's match a calculation with all the electrons."}, "notes": ["A Bader charge is not an oxidation state: in a salt it's usually smaller, and in an alloy it also counts how the atoms share the space.", "Our own script averages the atoms' charges, and gives any maximum of the density on a bond between two like atoms of a non-metal or metalloid to those atoms.", "Electrons between the atoms, as in an electride, count as an atom's unless the density has a maximum there.", "The values leave out spin–orbit coupling."], "structure": {"cell": {"a": 4.948, "c": 16.392}, "sites": [["Ba", "3a", 0, 0, 0], ["Ca", "3a", 0, 0, 0.4963], ["Pd", "3a", 0, 0, 0.7934], ["Au", "3a", 0, 0, 0.2109]], "relaxed_in": "r²SCAN", "starting_structure": "a calculated one from the Alexandria database"}, "values": {"mean_charges_e": {"Ba": 1.22, "Ca": 1.32, "Pd": -1.28, "Au": -1.27}, "mean_basin_volumes_Å3": {"Ba": 29.7, "Ca": 15.3, "Pd": 34.5, "Au": 36.3}}, "ground_state": {"method": "r²SCAN", "program": "our DFT code", "energy_above_hull_meV_per_atom": 74, "magnetic_order": "none"}, "run_times": {"this_property": ["Our DFT code, r²SCAN single point with Bader charges (4 atoms, 1,936 k-points): 36 s on 4 vCPUs (AMD EPYC)."]}}